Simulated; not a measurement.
{"step": "(Cp)* → CHCHCHCHCH*", "abbreviations": {"Cp": "cyclopentadienyl, C5H5"}, "face": "NiAl(100)", "about": "Part of a network of reactions for the thermal atomic layer deposition of NiAl on itself. The slab was cut from the crystal at rev-vdW-DF2's lattice (a = 2.881 Å), and is 8.6 Å thick, with its lowest 57% of atoms held and Al outermost. In rev-vdW-DF2 its surface energy is 26% above that of the lowest face that was tried, (110), at chemical potentials midway between those of the film's equilibria with its two neighbouring solids. In rev-vdW-DF2's tests of this slab with Cl, CO and an adatom, a finer k-mesh than the energies' moved an energy of adsorption by up to 0.02 eV (1.4%), a wider cell (where the site was the same) by 0.007 eV (0.4%), and more held layers by 0.03 eV (1.9%), where the percentages are of those energies' mean size.", "method": "Plane-wave PAW DFT in our DFT code. rev-vdW-DF2 made the structures and vibrations, from starts that learned potentials proposed, and r²SCAN+rVV10, optB88-vdW and RPBE are single points on those structures. optB88-vdW is close kin to rev-vdW-DF2, so their agreement shows little, and RPBE has no dispersion, so it binds large fragments too weakly. A star marks what is adsorbed. Each fragment is alone in its cell on a clean face, where a film that grows is crowded and rough. Energies are electronic, with no zero-point energy unless they say so. The slab is Al48Ni36, with its lowest 48 atoms held, in a cell of 1.00 nm² by 25 Å, with a dipole correction. Its k-mesh is 2×2 shifted for structures and 3×3 shifted for energies, which are extrapolated from a Gaussian smearing of 0.2 eV. Each energy had a search for lower electronic states. rev-vdW-DF2's also tested for a magnet, and the other methods have spin only where it found one. Wavenumbers are with the slab held still, so by the reduced mass the stretch of a bond to one of its atoms is too low, by up to about half where that atom is much the lighter. Reactants and products are each at their lowest found, and apart, from runs that aren't among those timed here. Atoms count as bonded within 1.22 times the sum of their covalent radii plus 0.1 Å, and hollows of different stacking aren't told apart.", "search": "The learned potential PET-MAD began 18 scans and 40 guesses with the bonds half made, and refined the lowest, which it also tried at 24 other places. Another learned potential climbed from 32 copies of the lowest tops. DFT tried 3 of the lowest paths, and a lower one may exist. Moves between sites and conformers are taken to be faster than the step. One calculator jumped between all these structures, which is the likely cause of any warning on its trajectory's energy.", "known_errors": ["Against 15 barriers of small molecules on Ru, Rh, Ir and NiAl, derived from measurements (three are those of functionals that match molecular beams, one of them RPBE), the mean absolute error was 0.41 eV (46% of the mean size) in rev-vdW-DF2, 0.50 (55%) in r²SCAN+rVV10, 0.35 (39%) in optB88-vdW and 0.16 (18%) in RPBE. On average rev-vdW-DF2 put the 7 from the gas 0.56 eV (77%) too low, the 5 splittings on the surface 0.29 eV (31%) too low and the 3 recombinations 0.28 eV (22%) too high. In rev-vdW-DF2, 29 differences between them of over 0.2 eV (0.87 on average) were 58% off, and 86% had the right sign. So rev-vdW-DF2 missed our pass mark (0.2 eV and 25%, with differences under 50% off and 85% right in sign). RPBE met it. Trends between faces are barely tested. No measured case had a halogen, a precursor or a large ligand, or was on Mo or a silicide.", "A random 162 steps were searched again on PET-MAD alone, about three times as hard and from another seed. In rev-vdW-DF2 its top was over 0.1 eV lower (about 14% of a typical barrier) in 24, and that much higher in 11. Only 10 of the lower ones were converged saddles that lead to the products, and those were at most 0.5 eV lower.", "As a test of the program alone, VASP made r²SCAN+rVV10 single points on the same structures for 1099 steps of smaller fragments without spin. Its barriers differed from our DFT code's by a mean 0.004 eV (0.6% of their mean size), and by at most 0.03."], "outcome": "The top is a saddle that was converged on DFT's forces, with a negative curvature along its mode. DFT relaxations from its two sides gave the structures before and after it. Those could stop at 0.05 eV/Å, so either may be a shelf and no true minimum.", "top_above_the_reactants_eV": {"rev-vdW-DF2": 1.61, "r²SCAN+rVV10": 1.66, "optB88-vdW": 1.55, "RPBE": 1.61, "range": "0.11 eV, 7% of their mean size (0.11 eV without RPBE)"}, "reaction_energy_eV": {"rev-vdW-DF2": 0.13, "r²SCAN+rVV10": 0.11, "optB88-vdW": 0.05, "RPBE": 0.16, "range": "0.11 eV, 98% of their mean size (0.08 eV without RPBE)", "signs": "agree"}, "rates": {"about": "By transition-state theory, at kT/h over the highest in free energy of the top and the two sides, with no tunnelling, diffusion or count of equivalent paths. Where two fragments meet, a constant is per site, and is to be multiplied by both coverages. The adsorbate's atoms vibrate harmonically on a rigid slab, with imaginary modes and those under 50 cm⁻¹ raised to that, which understates the entropy of what is loosely bound.", "°C": [200, 300, 400], "forward": {"rev-vdW-DF2_zero_point_change_to_the_top_eV": -0.09, "rev-vdW-DF2_prefactor_over_the_top_at_300_°C_per_s": "1.3e+13", "log10_rate_constant_per_s": {"rev-vdW-DF2": [-3.2, -0.3, 1.8], "r²SCAN+rVV10": [-3.7, -0.7, 1.4], "optB88-vdW": [-2.5, 0.3, 2.3], "RPBE": [-3.2, -0.3, 1.8], "range": [1.2, 1.0, 0.9], "range_without_RPBE": [1.2, 1.0, 0.9]}}, "backward": {"rev-vdW-DF2_zero_point_change_to_the_top_eV": -0.02, "rev-vdW-DF2_prefactor_over_the_top_at_300_°C_per_s": "2.9e+13", "log10_rate_constant_per_s": {"rev-vdW-DF2": [-2.2, 0.6, 2.6], "r²SCAN+rVV10": [-2.9, 0.0, 2.0], "optB88-vdW": [-2.3, 0.5, 2.4], "RPBE": [-1.8, 0.9, 2.8], "range": [1.1, 0.9, 0.8], "range_without_RPBE": [0.7, 0.6, 0.6]}}}, "in_rev-vdW-DF2": {"apart": {"(Cp)*": "C to 1 Al (×5)", "CHCHCHCHCH*": "C to 2 Al (×2); C to 1 Al (×2)"}, "along_the_path": {"before": {"eV_against_the_top_on_the_structures_mesh": -1.62, "parting_C1–C9_Å": 1.57, "bonded": "C to 1 Al (×5)"}, "top": {"eV_against_the_top_on_the_structures_mesh": 0.0, "parting_C1–C9_Å": 2.47, "bonded": "C to 1 Al (×4)"}, "after": {"eV_against_the_top_on_the_structures_mesh": -0.9, "parting_C1–C9_Å": 3.49, "bonded": "C to 1 Al (×3); C to 2 Al"}}, "at_the_top": {"bonds_to_the_slab_Å": {"C1–Al(s)": [2.0], "C5–Al(s)": [2.15], "C7–Al(s)": [2.11], "C9–Al(s)": [1.99]}, "own_bonds_Å": {"C1–C3": 1.39, "C3–C5": 1.44, "C5–C7": 1.5, "C7–C9": 1.46}, "bader_charge_e": -2.27, "bader_charges_e": {"C1": -0.67, "C3": -0.06, "C5": -0.47, "C7": -0.47, "C9": -0.69}, "work_function_eV": {"clean": 4.22, "with_it": 3.98}, "largest_move_of_a_slab_atom_Å": 0.13, "wavenumbers_cm-1": "424i 107 124 168 255 328 433 472 488 500 664 707 745 832 879 908 932 999 1052 1126 1195 1209 1274 1327 1404 2890 2954 2963 2986 3016", "structure_Å": "C1 0.00 0.00 2.04; H2 -0.44 0.80 2.65; C3 1.25 -0.45 2.42; H4 1.92 0.17 3.04; C5 1.75 -1.74 2.03; H6 2.69 -2.06 2.49; C7 0.69 -2.80 2.00; H8 0.84 -3.52 2.81; C9 -0.68 -2.36 1.78; H10 -1.37 -2.86 2.50; Al(s) -0.07 0.34 0.07; Al(s) 2.38 -1.27 0.02; Al(s) 0.77 -3.63 0.07; Al(s) -1.57 -1.99 0.04"}}, "run_times": ["a search for a fragment's poses with the learned potential PET-MAD (94 atoms): 354 s on 16 vCPUs (Intel Xeon).", "a search for a step's saddles with the learned potential PET-MAD (94 atoms): 850 s on 16 vCPUs (Intel Xeon).", "rev-vdW-DF2 search for a saddle and its ends in our DFT code, with the learned potential PET-MAD choosing the steps, 2 runs (94 atoms): 1,371 to 1,641 s each on 16 vCPUs (Intel Xeon).", "rev-vdW-DF2 relaxation of a slab in our DFT code (84 atoms): 53 s on 16 vCPUs (Intel Xeon).", "rev-vdW-DF2 single point on a slab in our DFT code, with a search for lower electronic states, 3 runs (84 to 94 atoms): 25 to 516 s each on 16 vCPUs (AMD EPYC, Intel Xeon).", "r²SCAN+rVV10 single point on a slab in our DFT code, with a search for lower electronic states, 2 runs (84 to 94 atoms): 214 to 265 s each on 16 vCPUs (Intel Xeon).", "optB88-vdW single point on a slab in our DFT code, with a search for lower electronic states, 2 runs (84 to 94 atoms): 37 to 48 s each on 16 vCPUs (AMD EPYC).", "RPBE single point on a slab in our DFT code, with a search for lower electronic states, 2 runs (84 to 94 atoms): 42 to 58 s each on 16 vCPUs (Intel Xeon).", "searches for saddles and their ends with a learned potential, and not DFT (94 atoms): 22 s on one shared H100.", "rev-vdW-DF2 force constants of an adsorbate by finite differences in our DFT code, 2 runs (94 atoms): 341 to 934 s each on 16 vCPUs (AMD EPYC, Intel Xeon)."]}